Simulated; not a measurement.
{"formula": "RbCdAuS2", "space_group": "Pcca", "property": "Seebeck coefficient against doping and temperature", "of": {"carriers": "electrons"}, "method": {"name": "Boltzmann equation at a constant relaxation time, on HSE06's bands with spin–orbit coupling, as our own script fitted them to its levels and r²SCAN's", "program": "The DFT code and BoltzTraP2 26.3.1", "known_error": "In our only tests with gaps over 1 eV in r²SCAN, on three oxides and TiCoSb, whose gaps reach 2.2 eV, it fell short of all 14 measured coefficients, typically by a third. Our checks add no k-points between the lines that a note describes, so a value can occasionally be off by several times what they show, above all where many bands cross near an edge, as in a supercell."}, "notes": ["Each mass is that of one parabolic band with as many electrons and the same conductivity or Seebeck coefficient.", "The values without an axis are for grains of all orientations side by side.", "While one sign of carrier conducts, the coefficient depends on how the relaxation time changes with energy, and not on its length. The second set of values has scattering in proportion to the density of states, which in doped crystals missed measurements by more, nearly always falling short, and sometimes had the wrong sign.", "Doping only moves the Fermi level in the static crystal's bands, which is crude at 10²¹ per cm³. Phonon drag and polarons are left out, and whether the crystal can be so doped or so heated isn't calculated.", "The remaining notes are on the crystal's structure and ground state.", "The gap in r²SCAN+rVV10 is typically 20 to 30% too narrow, by our tests."], "values": {"net_doping_per_cm3": [1e+18, 1e+19, 1e+20, 1e+21], "seebeck_coefficient_microvolt_per_K": {"300 K": [-440, -247, -84, -28], "600 K": [-531, -334, -155, -54], "900 K": [-592, -395, -210, -78]}, "seebeck_coefficient_with_scattering_by_density_of_states_microvolt_per_K": {"300 K": [-393, -202, -58, -9], "600 K": [-480, -284, -106, -17], "900 K": [-530, -333, -146, -27]}, "seebeck_coefficient_by_axis_microvolt_per_K": {"a": {"300 K": [-446, -252, -90, -15], "600 K": [-534, -338, -154, -35], "900 K": [-587, -389, -200, -55]}, "b": {"300 K": [-428, -233, -66, -35], "600 K": [-515, -319, -146, -64], "900 K": [-588, -391, -213, -87]}, "c": {"300 K": [-447, -254, -92, -33], "600 K": [-541, -344, -163, -63], "900 K": [-603, -406, -219, -89]}}, "conductivity_over_relaxation_time_1e18_per_ohm_m_s": {"300 K": [0.061, 0.61, 5.4, 42], "600 K": [0.055, 0.55, 5.1, 41], "900 K": [0.05, 0.5, 4.8, 39]}, "conductivity_over_relaxation_time_by_axis_1e18_per_ohm_m_s": {"a": {"300 K": [0.071, 0.7, 6.7, 42], "600 K": [0.066, 0.66, 6.3, 40], "900 K": [0.061, 0.6, 5.8, 37]}, "b": {"300 K": [0.06, 0.58, 4.3, 39], "600 K": [0.047, 0.46, 3.9, 37], "900 K": [0.041, 0.41, 3.8, 35]}, "c": {"300 K": [0.054, 0.53, 5.2, 46], "600 K": [0.052, 0.51, 5.0, 45], "900 K": [0.05, 0.49, 4.8, 44]}}, "fermi_level_above_the_conduction_band_bottom_eV": {"300 K": [-0.07, 0.0, 0.1, 0.42], "600 K": [-0.19, -0.07, 0.08, 0.41], "900 K": [-0.34, -0.16, 0.04, 0.39]}, "conductivity_mass_in_electron_masses": {"300 K": [0.46, 0.46, 0.52, 0.67], "600 K": [0.51, 0.52, 0.56, 0.69], "900 K": [0.56, 0.56, 0.59, 0.73]}, "seebeck_mass_in_electron_masses": {"300 K": [0.66, 0.66, 0.64, 0.92], "600 K": [0.67, 0.67, 0.69, 0.92], "900 K": [0.72, 0.72, 0.75, 0.9]}, "highest_power_factor_over_relaxation_time_1e10_W_per_m_K2_s": {"300 K": 4.7, "600 K": 15, "900 K": 27}, "doping_at_that_power_factor_per_cm3": {"300 K": 6e+20, "600 K": 5e+20, "900 K": 5e+20}, "seebeck_coefficient_at_that_power_factor_microvolt_per_K": {"300 K": -43, "600 K": -78, "900 K": -112}, "with_a_coefficient_of_at_least_100_microvolt_per_K": {"highest_power_factor_over_relaxation_time_1e10_W_per_m_K2_s": {"300 K": 4.6, "600 K": 13}, "doping_at_that_power_factor_per_cm3": {"300 K": 4e+19, "600 K": 3e+20}, "seebeck_coefficient_at_that_power_factor_microvolt_per_K": {"300 K": -150, "600 K": -101}}, "gap_of_these_bands_eV": 2.89}, "structure": {"cell": {"a": 13.787, "b": 5.622, "c": 6.868}, "sites": [["Rb", "4c", 0, 0.2866, 0.25], ["Cd", "4d", 0.25, 0, 0.0903], ["Au", "4e", 0.25, 0.5, 0.3461], ["S", "8f", 0.1343, 0.2019, 0.8418]], "relaxed_in": "r²SCAN+rVV10", "starting_structure": "a measured one from the Crystallography Open Database"}, "ground_state": {"method": "r²SCAN+rVV10", "program": "dft", "energy_above_hull_meV_per_atom": 3, "magnetic_order": "none"}, "notes_on_the_results": {"notes": ["The bands are r²SCAN's, corrected by a fit to HSE06's own levels at 35 k-points. Near the edges the fit misses a point that is left out of it by about 5 meV, on average.", "The bands have a gap of 2.89 eV, against a gap of 2.33 eV in r²SCAN with spin–orbit coupling.", "The sums count the calculated bands' states within 1.2 eV of the band edges, with BoltzTraP2's limit on the Fermi function's argument (fd._FD_XMAX) set to 60. For the second set, our script finds the mean squared velocity at each energy in bins of 0.005 meV, on up to eight randomly shifted k-meshes.", "BoltzTraP2 interpolated the bands from 639 k-points that symmetry leaves distinct, and misses further points near the edges by about 1 meV. The crystal's lattice planes lie up to 13.8 Å apart, so each k-point near a band edge was put on a line of 16 across the zone, at right angles to those planes. As a check, the sums were repeated with lines of half as many, and with a Fourier series that is smoother from one line to the next, each time with other random shifts. That changes the given tables of Seebeck coefficients and conductivities by 3% or less, with a coefficient's size taken as at least 86 μV/K and at most 500.", "The highest power factor is sought among the dopings of 10¹⁷ to 10²¹ per cm³ that give the coefficient the carriers' own sign, and leave the Fermi level within 0.5 eV of the gap. At 300 and 600 K its coefficient is under 100 μV/K in size, so the carriers' own conduction of heat would leave a poor thermoelectric."]}, "run_times": {"this_property": ["r²SCAN single point, 2 runs (20 atoms): 24 s (16 k-points) and 35 s (80 k-points) on 4 vCPUs (AMD EPYC).", "r²SCAN single point with band energies, 3 runs (20 atoms, 16 k-points): from 10 s (bands at 33 k-points) to 14 s (bands at 25 k-points) on 16 vCPUs (AMD EPYC), summing to 38 s.", "r²SCAN+SOC single point with band energies, 6 runs (20 atoms, 16 k-points): from 26 s (bands at 5 k-points) to 2.0 min (bands at 59 k-points) on 16 vCPUs (Intel Xeon), summing to 7.0 min.", "Gaussian-process model of a hybrid's correction to the bands, 3 runs: 1 s each on 4 vCPUs (AMD EPYC), summing to 3 s.", "HSE06+SOC single point with band energies, 5 runs (20 atoms, 8 k-points, bands at 6 k-points, light settings): 71 s to 2.8 min each on 32 vCPUs, summing to 11 min.", "r²SCAN+SOC single point with band energies, 8 runs (20 atoms, 16 k-points): from 60 s (bands at 63 k-points) to 9.5 min (bands at 62 k-points) on 16 vCPUs (Intel Xeon), summing to 26 min.", "BoltzTraP2, band interpolation and Boltzmann transport, 3 runs (20 atoms, 18 bands): from 11 s (340 irreducible k-points) to 17 s (639 irreducible k-points) on 4 vCPUs (Intel Xeon), summing to 42 s.", "Together these used 15 vCPU-hours."]}}